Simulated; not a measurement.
{"formula": "PrNiZn", "space_group": "P-62m", "property": "optical response and colour of a metal", "method": {"name": "r²SCAN", "program": "our DFT code", "known_error": "In our tests on 21 metals, its reflectance near 633 nm missed the measured one by 4 percentage points in the median, but by 19 to 28 in copper, TiN and AuAl₂, and in an earlier test by 38 in VN."}, "notes": ["The spectrum is that of independent particles, without local fields or spin–orbit coupling. The free electrons' damping isn't calculated, but taken as 0.1 eV. The transitions between bands are smeared by 0.1 eV, and their lifetimes, which would smooth peaks and dips, are left out.", "A reflectance is a flat surface's at normal incidence, and the colour is that of its mirror reflection in daylight. They and ε are means over polarisations. The film is free-standing and has that mean ε, and the sunlight is AM1.5G. The sphere is far smaller than the wavelength, and a value for a range is a mean over photon energy. The dip is the lowest clear local minimum from 390 to 750 nm, and its place is only rough.", "The 4f electrons of Pr are held in the core, so every transition from or to them is missing.", "The lowest plasmon is taken as the first energy at which ε₁ rises through zero with an ε₂ under 2, or under 5 if that zero is sharp. The strongest peak of energy loss can lie far higher. Over 8 eV ε₁ often grazes zero, so the plasmon can be many eV wide, and another zero could have counted. Its energy hasn't been tested against measurement.", "The remaining notes are on the crystal's structure and ground state.", "Pr is calculated as trivalent, with its 4f electrons held in the core, so their moment and levels are left out. Its PAW file is pslibrary's, regenerated with an added f projector that was set by agreement with VASP."], "values": {"unscreened_plasma_energy_of_free_electrons_eV": 3.65, "least_unscreened_plasma_energy_over_polarisations_eV": 3.14, "polarisation_of_plasmon_and_onset": "along c", "lowest_plasmon_eV": 12.64, "interband_onset_eV": null, "reflectance_percent": {"450 nm": 57, "550 nm": 60, "633 nm": 53, "650 nm": 53}, "permittivity_at_633_nm": {"ε1": 0.0, "ε2": 19}, "dip_in_reflectance": {"wavelength_nm": 640, "reflectance_percent": 53}, "interband_ε2": {"0.5 eV": 94, "0.75 eV": 59, "1 eV": 40, "1.25 eV": 33, "1.5 eV": 23, "2 eV": 21, "3 eV": 13, "5 eV": 6.2}, "plasmonic_quality_−ε1/ε2_at_633_nm": 0.0, "colour_CIELAB": {"L*": 81, "a*": -5, "b*": 1, "C*": 5}, "sunlight_absorbed_by_an_opaque_piece_percent": 36, "daylight_through_a_10_nm_film_percent": 20, "width_of_hyperbolic_range_eV": 0.0, "absorption_of_a_small_sphere_in_water_um2_per_um3": {"400 to 700 nm": 16, "700 to 1350 nm": 5.1}, "mean_interband_ε2_from_800_to_2500_nm": 46}, "structure": {"cell": {"a": 7.193, "c": 3.866}, "sites": [["Pr", "3f", 0.416, 0, 0], ["Ni", "1a", 0, 0, 0], ["Ni", "2d", "1/3", "2/3", 0.5], ["Zn", "3g", 0.7724, 0, 0.5]], "relaxed_in": "r²SCAN", "starting_structure": "a calculated one from the Materials Project"}, "ground_state": {"method": "r²SCAN", "program": "our DFT code", "energy_above_hull_meV_per_atom": 10, "magnetic_order_without_4f_moments": "none"}, "notes_on_the_results": {"notes": ["The free electrons' plasma energy is 3.65 eV (3.1 across c and 4.5 along c). The plasmon is given for light polarised along c, where the crystal conducts best. That polarisation's ε₁ first rises through zero at 1.94 eV, but with an ε₂ of 22 that is too damped to count as a plasmon. The lowest zero that is sharp, or has little loss, is the plasmon at 12.64 eV.", "For light polarised along c, the ε₂ of the transitions between bands is already over 1 at 0.3 eV, the lowest energy that is looked at, so no onset is given. A clear window, in which it stays under 1 just above the plasmon, is looked for only where the plasmon lies under 5 eV.", "At 633 nm, by axis, ε is −0.27 + 18i across c and 0.54 + 23i along c. Depending on the polarisation, it reflects 52% across c and 55% along c, a contrast of 3 points.", "The absorption of a small sphere of it in water has no strong, clear peak between 0.5 and 5 eV, but rises to 84 μm² per μm³ by 5 eV. The sphere's plasmon needs ε₁ near −3.5 and a small ε₂.", "From 1.94 eV to 1.99 eV, ε₁ is negative for one polarisation and positive for another. But to count as hyperbolic it has to be larger in size than ε₂ in both, and no such range is 0.05 eV wide. Within that stretch it comes nearest at 1.95 eV, where ε is −0.45 + 18i across c and 0.32 + 22i along c."]}, "run_times": {"this_property": ["Our DFT code, r²SCAN single point with independent-particle optics (9 atoms, 396 k-points, 81 empty bands): 24 min on 4 vCPUs (AMD EPYC)."]}}